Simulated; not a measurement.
{"material": "A monolayer of Pb₂SeTe (Pb and Se above, Pb and Te below), of SnS's type", "series": ["Monolayers of SnS's type, with X and Se above, X and Te below: the element X changes", "Monolayers of SnS's type, with Pb and X above, Pb and Te below: the element X changes", "Monolayers of SnS's type, with Pb and Se above, Pb and X below: the element X changes", "Monolayers of SnS's type, with X and Se above, Pb and Te below: the element X changes"], "method": "Plane-wave PAW DFT in VASP, with static nuclei and a dipole correction, for a free-standing layer. It's relaxed in r²SCAN+rVV10 at 500 eV and 10×10 k-points, and everything is relaxed again in each of r²SCAN, PBEsol and LDA. In PBEsol, in which some of its forms have small gaps, the energies of its path and forms are instead from single points on those structures, with 20×20 k-points. The polar form's lattice is relaxed. HSE06 gives single points on the r²SCAN+rVV10 structures, at 350 eV and 8×8 k-points. Levels are generalised Kohn–Sham ones, on the mesh and the lines of symmetry, or for HSE06 on its mesh and at the main method's edges and valleys. Spin–orbit coupling is left out unless it's named, and starts with spin were tried in r²SCAN+rVV10. The layer's type of structure is assumed, and it may never have been made in that form. The polar form is tested by shaking it and relaxing it again without symmetry, in one cell. A reversal is the same in every cell, on the polar form's lattice. Its path is a climbing-image elastic band without symmetry, by way of the lowest of several forms that lie midway between the polarities. Any other of those that lies under that band's top gets a band too, and the lowest top, to within 1%, is the barrier. It's tested for a lower way beside it, by its curvatures or, if it's a midway form, by a shake. HSE06's barrier is only the highest of its energies at the summits and wells of r²SCAN+rVV10's path, and not its own saddle's. Real layers switch by nuclei and moving walls, so the barrier gives no coercive field or Curie temperature. The FFT grids are set by hand, so that compared runs share them, and VASP warns wherever one is under its accurate size.", "definitions": "The layer has two puckered planes, in a rectangular cell of 4 atoms. Its polar shift is the metals' along x (armchair), against the chalcogens that they face across the layer. The polarisation is the dipole per area, from Berry phases on the straight way from no shift, and the effective charge is a metal's share of that dipole over the shift. The potential's step is the electrostatic potential in the vacuum above less that below, and so is positive where the dipole points up. An electron's vacuum level is that much higher below than above. The barrier is the top of the path over the polar form, with that form's lattice held. A free lattice could instead turn its polar axis by way of the form with the shift along the diagonal, which lies far lower.", "known_errors": ["Against measurements, r²SCAN+rVV10's mean absolute error, as a share of their mean, is 0.4% for lattice constants (16 values; 8% in changes between like cases, with 15 of 16 the right way; mark met); 21% for polar displacements in the types of NbOI₂ and CuInP₂S₆ (8 values, mostly too low; 33% in changes between like cases, with 5 of 5 the right way; mark missed); 5% for the metals' pairing in NbOI₂'s type (3 values, mostly too high; 16% in changes between like cases, with 3 of 3 the right way; mark met); and it's right on whether one cell is polar, antipolar or centred for 17 of 17 compounds (mark met). The marks are our own, and were set beforehand. Nearly all those measurements are of bulk crystals, and some at room temperature. They don't include the lattices of SnS, SnSe, GeS or GeSe, on which the methods differ far more.", "Polarisations and barriers weren't checked against measurements. In an early sample of these monolayers, r²SCAN+rVV10's barriers differ from the RPA's by 4.6% (4 cases, mostly above, and 8% at worst). A barrier depends steeply on the lattice. Repeats with other shakes and four times the search found no lower form, and moved the relaxed barriers by up to 0.2 meV a cell in SnS, GeSe and In₂Se₃, and 2.5 meV (0.9%) in CuInP₂S₆.", "In an early sample, Quantum ESPRESSO differs from VASP by 0.1% (2 cases, mostly below, and 0.8% at worst) in the polarisation, and 3.0% (2 cases, and 47% at worst) in the barrier. Each such percentage is the sum of the differences' sizes over the sum of the values'. A later case can differ by more than the sample's worst.", "Band edges and gaps weren't checked against measurements. These methods' gaps, HSE06's included, are usually under a free layer's quasiparticle gap.", "That coupling would move an edge on those atoms by tenths of an eV, and usually narrow the gap."], "verdict": {"r²SCAN+rVV10": "The polar form is a local minimum.", "r²SCAN": "The polar form is a local minimum.", "PBEsol": "The polar form is a local minimum.", "LDA": "It has no polar well of 0.1 meV a cell or more.", "methods_agree_on_whether_it_has_a_stable_polar_form": "no"}, "form_relaxed_from_a_polar_start": {"r²SCAN+rVV10": {"lattice_A": [4.557, 4.486], "thickness_A": 3.03, "polar_shift_A": 0.167}, "r²SCAN": {"lattice_A": [4.602, 4.504], "thickness_A": 3.01, "polar_shift_A": 0.201}, "PBEsol": {"lattice_A": [4.462, 4.449], "thickness_A": 3.12, "polar_shift_A": 0.073}, "LDA": {"lattice_A": [4.411, 4.409], "thickness_A": 3.09, "polar_shift_A": 0.028}, "r²SCAN+rVV10_bonds_A": ["Pb: 1 Se at 2.80, 2 Te at 3.17, 2 Te at 3.24", "Pb: 2 Se at 3.00, 1 Te at 3.00, 2 Se at 3.41"], "polarisation_pC_per_m": {"r²SCAN+rVV10": 123.0, "r²SCAN": 143.0, "PBEsol": 60.0, "HSE06": 122.0}, "effective_charge_e": {"r²SCAN+rVV10": 4.7, "r²SCAN": 4.6, "PBEsol": 5.0, "HSE06": 4.6}, "potential's_step_V": {"r²SCAN+rVV10": 0.138, "r²SCAN": 0.141, "PBEsol": 0.1, "LDA": 0.078, "HSE06": 0.158}, "gap_eV": {"r²SCAN+rVV10": 1.333, "r²SCAN": 1.404, "PBEsol": 0.926, "LDA": 0.827, "HSE06": 1.524}, "valence_and_conduction_edges_against_the_vacuum_above_eV": {"r²SCAN+rVV10": [-4.472, -3.139], "r²SCAN": [-4.502, -3.099], "PBEsol": [-4.345, -3.42], "LDA": [-4.456, -3.629], "HSE06": [-4.566, -3.042]}, "their_places": {"r²SCAN+rVV10": ["0.89 of the way from Γ to X", "0.11 of the way from X to S"], "HSE06": ["0.89 of the way from Γ to X", "0.89 of the way from Γ to X"]}}, "other_forms'_energies_on_that_lattice_meV_per_cell": {"with no polar shift": {"r²SCAN+rVV10": 11.84, "r²SCAN": 22.18, "PBEsol": 0.53, "LDA": 0.02, "HSE06": 14.31}, "with the shift turned along y": {"r²SCAN+rVV10": 5.43, "r²SCAN": 10.32, "PBEsol": "relaxes to the polar form"}, "with the cell's two metals shifted opposite ways": {"r²SCAN+rVV10": "relaxes to the polar form", "r²SCAN": "relaxes to the polar form", "PBEsol": "relaxes to the polar form", "LDA": "relaxes to no shift"}, "relaxed from a start with the two planes slid opposite ways, and the metals close together between the chalcogens": {"r²SCAN+rVV10": "relaxes to the polar form", "r²SCAN": "relaxes to the polar form", "PBEsol": "relaxes to the polar form", "LDA": "relaxes to no shift"}}, "other_forms'_energies_on_their_own_lattices_meV_per_cell": {"with no polar shift": {"r²SCAN+rVV10": 8.29, "r²SCAN": 15.33, "PBEsol": 0.43, "LDA": 0.02}, "with the shift along the diagonal": {"r²SCAN+rVV10": 2.12, "r²SCAN": 3.93, "PBEsol": 0.11, "LDA": "relaxes to the polar form"}}, "reversal_with_the_lattice_held": {"barrier_meV_per_cell": {"r²SCAN+rVV10": 5.5, "r²SCAN": 10.43, "PBEsol": 0.22, "HSE06": 6.34}, "methods_agree_that_the_top_is_above_the_polar_form": "yes", "route": {"r²SCAN+rVV10": "Relaxed along its whole length. At its top the upper and lower metals' shifts are 0.05 and 0.02 Å along x, and their mean is 0.13 Å along y.", "r²SCAN": "Relaxed along its whole length. At its top the upper and lower metals' shifts are −0.07 and −0.04 Å along x, and their mean is 0.15 Å along y.", "PBEsol": "By the form with the shift turned along y, which is its top to within 0.5 meV."}, "r²SCAN+rVV10_path": {"distance_over_all_atoms_A": [0.0, 0.06, 0.12, 0.19, 0.25, 0.32, 0.39, 0.46, 0.52, 0.6], "energy_meV_per_cell": [0.0, 1.2, 3.5, 5.2, 5.5, 5.5, 5.4, 4.0, 1.8, 0.0], "polar_shift_A": [0.17, 0.15, 0.12, 0.08, 0.04, -0.02, -0.07, -0.11, -0.14, -0.17], "bonds_at_the_top_A": ["Pb: 1 Se at 2.80, 1 Te at 3.17, 1 Te at 3.19, 1 Te at 3.22, 1 Te at 3.24", "Pb: 1 Se at 2.99, 1 Te at 3.00, 1 Se at 3.09, 1 Se at 3.32, 1 Se at 3.41"], "largest_force_left_at_the_top_eV_per_A": 0.003}}, "other_forms_in_larger_cells": {"search": "The learned potential PET-MAD relaxed 96 shaken starts in cells of 1×1, 2×1, 1×2, 3×1 and 2×2, on the polar form's lattice. r²SCAN+rVV10 then roughly relaxed its lowest other forms, which can lead back to one that is listed above.", "r²SCAN+rVV10": [{"cell": "2×2", "energy_over_the_polar_form_meV_per_cell": 5.0, "space_group_within_0.1_A": "Cmm2", "size_of_its_step_V": 0.13, "thickness_A": 3.06}, {"cell": "2×2", "energy_over_the_polar_form_meV_per_cell": 6.0, "space_group_within_0.1_A": "Cmm2", "size_of_its_step_V": 0.13, "thickness_A": 3.05}]}, "r²SCAN+rVV10_structure_relaxed_from_a_polar_start": {"cell_A": [[4.5574, 0.0, 0.0], [0.0, 4.4864, 0.0], [0.0, 0.0, 18.0]], "fractional_positions": {"Pb": "0.0813 0.0000 0.5820; 0.5399 0.5000 0.4287", "Se": "0.5193 0.5000 0.5843", "Te": "0.0287 0.0000 0.4158"}}, "run_times": ["r²SCAN+rVV10 relaxation in VASP, 12 runs (4 atoms): 101 to 1,830 s each on 16 vCPUs (AMD EPYC).", "r²SCAN+rVV10 single point and bands in VASP (4 atoms): 123 s on 32 vCPUs (AMD EPYC).", "r²SCAN+rVV10 relaxation in VASP (4 atoms): 863 s on 8 vCPUs (Intel Xeon).", "r²SCAN+rVV10 elastic band in VASP, 3 runs (4 atoms): 1,811 to 2,192 s each on 32 vCPUs (AMD EPYC).", "r²SCAN+rVV10 Berry phases in VASP (4 atoms): 421 s on 32 vCPUs (AMD EPYC).", "r²SCAN relaxation in VASP, 10 runs (4 atoms): 108 to 1,914 s each on 16 vCPUs (AMD EPYC, Intel Xeon).", "r²SCAN single point and bands in VASP (4 atoms): 120 s on 32 vCPUs (AMD EPYC).", "r²SCAN relaxation in VASP (4 atoms): 324 s on 8 vCPUs (Intel Xeon).", "r²SCAN elastic band in VASP, 3 runs (4 atoms): 771 to 1,828 s each on 32 vCPUs (AMD EPYC).", "r²SCAN Berry phases in VASP (4 atoms): 400 s on 32 vCPUs (AMD EPYC).", "PBEsol relaxation in VASP, 8 runs (4 atoms): 95 to 805 s each on 8 vCPUs (AMD EPYC, Intel Xeon).", "PBEsol single point and bands in VASP (4 atoms): 96 s on 16 vCPUs (AMD EPYC).", "PBEsol single point and bands with spin–orbit coupling in VASP (4 atoms): 260 s on 32 vCPUs (AMD EPYC).", "PBEsol relaxation in VASP, 2 runs (4 atoms): 202 to 263 s each on 16 vCPUs (AMD EPYC, Intel Xeon).", "PBEsol elastic band in VASP (4 atoms): 1,190 s on 32 vCPUs (AMD EPYC).", "PBEsol Berry phases in VASP (4 atoms): 298 s on 16 vCPUs (AMD EPYC).", "PBEsol single points in VASP, 8 runs (4 atoms): 78 to 173 s each on 16 vCPUs (AMD EPYC, Intel Xeon).", "PBEsol single points in VASP, 5 runs (4 atoms): 63 to 124 s each on 32 vCPUs (AMD EPYC, Intel Xeon).", "LDA relaxation in VASP, 6 runs (4 atoms): 52 to 703 s each on 8 vCPUs (AMD EPYC, Intel Xeon).", "LDA single point and bands in VASP (4 atoms): 70 s on 16 vCPUs (AMD EPYC).", "LDA relaxation in VASP (4 atoms): 218 s on 16 vCPUs (AMD EPYC).", "HSE06 single point in VASP, 3 runs (4 atoms): 1,252 to 2,513 s each on 32 vCPUs (AMD EPYC, Intel Xeon).", "r²SCAN+rVV10 single points with spin in VASP, 2 runs (4 atoms): 553 to 601 s each on 16 vCPUs (AMD EPYC, Intel Xeon).", "HSE06 Berry phases in VASP (4 atoms): 1,743 s on 16 vCPUs (Intel Xeon).", "a search for other forms with the learned potential PET-MAD (16 atoms): 54 s on 16 vCPUs (AMD EPYC).", "r²SCAN+rVV10 relaxation in VASP, 2 runs (16 atoms): 748 to 1,179 s each on 32 vCPUs (AMD EPYC).", "r²SCAN+rVV10 single points in VASP (16 atoms): 539 s on 16 vCPUs (Intel Xeon)."]}